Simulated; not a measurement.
{"formula": "Ba3Zr2O7", "space_group": "I4/mmm", "property": "point defect", "of": {"defect": "Cl on O's site", "site": ["O", "4e", 0, 0, 0.307]}, "method": {"name": "HSE06 supercell at one k-point, with the atoms held where r²SCAN left them after a search in PBEsol, and corrected for its size", "program": "VASP 6.6.1, with our DFT code for the band gap and the permittivities, and pydefect 0.10.1 for the correction", "known_error": "Twenty donors' levels were 0.13 eV from measured ones on average, but the eight deeper than 0.1 eV were 0.3 off and the worst 1.2."}, "notes": ["Charges from +1 to −1 were calculated, in a supercell of 108 atoms whose images lie 12.6 Å apart. There, at one mean-value k-point, away from Γ, VASP relaxed nine defect structures with PBEsol, and then, with r²SCAN, the best at each charge that the defect held. A relaxation stops, often at its first step in the second functional, once it is predicted to gain under 4 meV more in the first or 8 meV in the second, and that gain is counted. One that runs out of steps may have up to 50 meV left. The size correction (after Kumagai and Oba) uses a static permittivity of 24 to 45 by axis. Of three sites it is on the one that is lowest at a charge of +1, by 0.83 and 1.86 eV in PBEsol. Its other charges were started only there, and on another site its levels may differ.", "Only the nearest neighbours are listed, so longer bonds may be left out.", "The remaining notes are on the crystal's structure and ground state.", "The gap in r²SCAN is typically 20 to 30% too narrow, by our tests."], "caution": "Some of these results are doubtful; see the notes after them.", "values": {"host_band_gap_eV": 4.68, "stable_charges": [1, 0], "transition_levels": [{"charges": "+1/0", "above_valence_band_eV": 4.68, "below_conduction_band_eV": 0.0, "kind": "shallow donor"}]}, "structure": {"cell": {"a": 4.204, "c": 21.853}, "sites": [["Ba", "2a", 0, 0, 0], ["Ba", "4e", 0, 0, 0.186], ["Zr", "4e", 0, 0, 0.4027], ["O", "2b", 0, 0, 0.5], ["O", "4e", 0, 0, 0.307], ["O", "8g", 0, 0.5, 0.0962]], "relaxed_in": "r²SCAN", "starting_structure": "a calculated one from the Materials Project"}, "ground_state": {"method": "r²SCAN", "program": "our DFT code", "energy_above_hull_meV_per_atom": 0, "magnetic_order": "none"}, "notes_on_the_results": {"notes": ["VASP then ran HSE06 on two of the defect's structures and on the perfect cell, with the atoms held. Those are the states that were stable in r²SCAN or might become so, and the hybrid hasn't tested any other charge. The valence-band top is the perfect cell's highest level, moved by r²SCAN's step from its k-point to the true top, and the gap of 4.7 eV is HSE06's by our DFT code.", "As the Fermi level rises through the gap, the defect's charge goes from +1 to 0. (+1/0) is shallow: no deeper state of its electron was found, and a hydrogen-like model with a calculated band mass of 0.54 free-electron masses binds it by under 0.01 eV. No negative state was found to be stable in the gap.", "Counting from the valence-band top, the study from r²SCAN's energies, in the same gap, has (+1/0) shallow, under 0.01 eV from the conduction-band bottom by a hydrogen-like model.", "At a charge of +1, it has 1 Zr at 2.60 Å, 5 Ba at 2.77 to 3.12 Å and 4 O at 3.12 Å, where O had 1 Zr at 2.09 Å, 5 Ba at 2.64 to 2.98 Å and 4 O at 2.98 Å.", "In HSE06 some of the charge is in a band at a charge of 0, so that state is left out.", "At a charge of −1 the extra electrons spread widely from each of the search's usual starting structures that settled in PBEsol, whose conduction band lies too low. So two distorted starting structures were relaxed again at a k-point where that band lies 0.42 eV higher. None gave a settled structure with those electrons localised in the gap. A DX centre isn't ruled out.", "These further numbers aren't settled. A state at a charge of 0 isn't counted, since some of the charge is in a band. If it is counted, then by HSE06's own states, at +1 and 0, (+1/0) lies 0.10 eV inside the conduction band. The energy of so spread an electron depends on the cell. At its one k-point, the perfect crystal's lowest empty level lies 0.26 eV above the conduction-band bottom, and the electron gains up to 0.08 eV by exchange with itself.", "A shallow level's depth isn't the hybrid's own, since the model takes its mass and permittivity from the study in r²SCAN. HSE06 often makes so wide a gap too narrow, by a few tenths of an eV or, in the widest, by over 2 eV, so levels may lie further from one edge or both than is given, and one just inside the true gap may be missed."]}, "run_times": {"this_property": ["Our DFT code, r²SCAN single point (12 atoms, 64 k-points): 7 s on 4 vCPUs (Intel Xeon 6975P-C).", "Our DFT code, HSE06 single point with band energies (12 atoms, 25 k-points, bands at 5 k-points): 49 s on 16 vCPUs (AMD EPYC).", "Our DFT code, r²SCAN single point with band energies (12 atoms, 147 k-points, bands at 4 k-points): 11 s on 4 vCPUs (AMD EPYC).", "Our DFT code, r²SCAN DFPT Γ-point phonons, permittivity and Born charges with their ground state (12 atoms, 64 k-points, further k-points of its own for the field's response): 58 s on 4 vCPUs (AMD EPYC).", "pydefect, finite-size charge corrections, 10 runs: 2 to 4 s each on 4 vCPUs, summing to 25 s.", "Its runs, timed or not, include those on the perfect crystal, and the semilocal search for the defect's structures."]}}